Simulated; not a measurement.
{"formula": "BaCuCrF7", "space_group": "Cc", "property": "refractive index and optical absorption", "method": {"name": "r²SCAN+U by independent particles, moved to HSE06's gap, without excitons, local fields, phonons or spin–orbit coupling", "program": "dft", "known_error": "We have no test on magnets, and in our tests on 54 other crystals with direct gaps over 1.2 eV, it missed the refractive index measured below the gap by 3% on average."}, "notes": ["The onsets share the error of HSE06's gap. In our tests on 44 magnetic insulators of 3d metals, HSE06 missed the measured gap, mostly an edge of absorption, by 0.7 eV on average, and was usually too wide.", "Coordinates of k are in the reciprocal axes of the conventional cell.", "The remaining notes are on the crystal's structure and ground state.", "r²SCAN+U can choose the wrong magnetic order, or give one to a crystal that really has none."], "caution": "Some of these results are doubtful; see the notes after them.", "structure": {"cell": {"a": 10.661, "b": 10.007, "c": 5.553, "beta": 118.68}, "sites": [["Ba", "4a", 0, 0.1822, 0], ["Cu", "4a", 0.1854, 0.404, 0.6214], ["Cr", "4a", 0.3132, 0.1119, 0.8563], ["F", "4a", 0.0056, 0.316, 0.5121], ["F", "4a", 0.1239, 0.4246, 0.2226], ["F", "4a", 0.1285, 0.0483, 0.7382], ["F", "4a", 0.2612, 0.2714, 0.9744], ["F", "4a", 0.2628, 0.1994, 0.5212], ["F", "4a", 0.3685, 0.4594, 0.722], ["F", "4a", 0.3693, 0.0439, 0.224]], "relaxed_in": "r²SCAN+U (U = 1 eV on Cr)", "starting_structure": "a calculated one from the Open Quantum Materials Database"}, "values": {"refractive_index_at_long_wavelengths": 1.55, "electronic_permittivity": 2.39, "refractive_index_at_589_nm": 1.56, "refractive_index_at_589_nm_by_polarisation": {"at 17° from c": 1.55, "along b": 1.55, "at 12° from a": 1.57}, "birefringence_at_long_wavelengths": 0.02, "birefringence_at_589_nm": 0.02, "abbe_number": 66, "onset_of_direct_absorption_at_1_per_μm_eV": 4.33, "onset_above_band_gap_eV": 0.02, "onset_of_direct_absorption_at_10_per_μm_eV": 5.89, "direct_absorption_at_589_nm_per_μm": 0, "efficiency_of_an_ideal_solar_cell_0.5_μm_thick_by_direct_absorption_percent": 0.0}, "ground_state": {"method": "r²SCAN+U", "program": "dft", "energy_above_hull_meV_per_atom": 13, "magnetic_order": "ferrimagnetic"}, "notes_on_the_results": {"notes": ["Every transition is moved up by 3.19 eV, which makes the least direct gap 4.33 eV, as in HSE06. That is also its band gap, to within 0.02 eV.", "The transition across r²SCAN+U's least direct gap, at the zone-boundary point k = (0, 1, 0), is weak: its Kane energy 2|p|²/m is 0.03 eV, as a mean over polarisations. No transition at that point up to 3.0 eV higher has a mean Kane energy of 1 eV.", "Some polarisation reaches 1 per μm at 4.33 eV, but from 4.81 to 5.14 eV none does, and only at 5.46 eV do they all. The first polarisation lies at 4° from c and the last at 7° from c, 2° apart. In between, the strongest absorption falls back to 0.00 per μm, at 4.96 eV.", "Up to 11 eV, the mean ε₂, smoothed by 0.1 eV, has peaks of 0.30 at 5.6 eV and 0.78 at 8.7 eV.", "The shift exceeds the gap that it corrects, so the strength of the absorption near the edge is uncertain. Where that absorption is strong, the index is uncertain too, even at long wavelengths. In a magnet one shift for all transitions is crude, and those within an ion's own shell, which colour many such crystals, are missing.", "A weaker band lies below the main absorption, and the onset at 1 per μm may be either's.", "The remaining notes are on the crystal's structure and ground state.", "Another structure of this formula, one built by analogy with a form of BaCuFeF₇, in space group C2, lies 11 meV per atom below the crystal.", "The crystal has moments on Cu, which has no U, and in our tests on such compounds the gap in r²SCAN+U was typically a third of HSE06's."]}, "run_times": {"this_property": ["HSE06 single point with band energies (20 atoms, 36 k-points, bands at 5 k-points, spin-polarised): 1.7 min on 16 vCPUs (AMD EPYC).", "r²SCAN+U single point with independent-particle optics (20 atoms, 160 k-points, 40-point k-mesh for the optics, 172 bands, k·p interpolation between the k-points, spin-polarised): 82 s on 16 vCPUs (AMD EPYC).", "r²SCAN+U single point with independent-particle optics (20 atoms, 160 k-points, 1 k-point for the optics, 46 empty bands, spin-polarised): 97 s on 16 vCPUs (AMD EPYC).", "Together these used 75 vCPU-minutes."]}}